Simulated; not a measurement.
{"series": "Ions by the loss of CH3 from ethyl halides, in the gas", "what_changes": "the halogen", "about": "These values are gathered from the members' own records, and the series may have further members that aren't given here. A pair of members is compared in the methods that have both. The methods disagree on it if two put it in opposite orders, each by more than any stated margin, and it's otherwise too close to tell if one is within that margin. Signs are counted likewise. A percentage is null where the mean size is within the margin. Agreement between methods doesn't show that they're right.", "quantities": [{"quantity": "the threshold at 0 K of dissociative attachment, with the electron on what is lost, in eV", "methods_and_checks": ["A threshold is the least energy that an electron has to bring for the parts at rest, with no barrier or resonance calculated, and a negative one means that the step gives out energy. Single points in PySCF, in a triple-zeta basis with diffuse functions (quadruple zeta for CCSD(T)), on ωB97X-D3(BJ) structures, with a shared spin–orbit shift and, unless the value is vertical, zero-point energy. A member may never have been made. Each ion has the lowest form that any start reached. Other isomers weren't searched for, and may lie lower. Thresholds of attachment aren't checked against measurements."], "members": [{"member": "e⁻ + C2H5F → CH2F + CH3⁻", "ωB97M-V": 3.89, "PBE0-D3(BJ)": 3.9, "r²SCAN-D4": 3.71, "B2GP-PLYP-D3(BJ)": 3.87, "CCSD(T)": 3.85}, {"member": "e⁻ + C2H5Cl → CH2Cl + CH3⁻", "ωB97M-V": 3.73, "PBE0-D3(BJ)": 3.74, "r²SCAN-D4": 3.53, "B2GP-PLYP-D3(BJ)": 3.73, "CCSD(T)": 3.71}, {"member": "e⁻ + C2H5Br → CH2Br + CH3⁻", "ωB97M-V": 3.78, "PBE0-D3(BJ)": 3.8, "r²SCAN-D4": 3.59, "B2GP-PLYP-D3(BJ)": 3.78, "CCSD(T)": 3.75}, {"member": "e⁻ + C2H5I → CH2I + CH3⁻", "ωB97M-V": 3.77, "PBE0-D3(BJ)": 3.79, "r²SCAN-D4": 3.57, "B2GP-PLYP-D3(BJ)": 3.78, "CCSD(T)": 3.72}], "agreement": {"margin": 0.05, "all methods": {"on_each_member's_sign": {"agree": 4, "disagree": 0}, "on_each_pair's_order": {"agree": 3, "disagree": 0, "too_close_to_tell": 3}}, "PBE0-D3(BJ) against ωB97M-V": {"on_each_member's_sign": {"agree": 4, "disagree": 0}, "on_each_pair's_order": {"agree": 3, "disagree": 0, "too_close_to_tell": 3}, "mean_difference": 0.015, "mean_absolute_difference_as_percent_of_the_mean_size": 0.4, "mean_absolute_difference_in_changes_between_members_as_percent_of_their_mean_size": 8.2}, "r²SCAN-D4 against ωB97M-V": {"on_each_member's_sign": {"agree": 4, "disagree": 0}, "on_each_pair's_order": {"agree": 3, "disagree": 0, "too_close_to_tell": 3}, "mean_difference": -0.193, "mean_absolute_difference_as_percent_of_the_mean_size": 5.1, "mean_absolute_difference_in_changes_between_members_as_percent_of_their_mean_size": 14.3}, "B2GP-PLYP-D3(BJ) against ωB97M-V": {"on_each_member's_sign": {"agree": 4, "disagree": 0}, "on_each_pair's_order": {"agree": 3, "disagree": 0, "too_close_to_tell": 3}, "mean_difference": -0.0025, "mean_absolute_difference_as_percent_of_the_mean_size": 0.2, "mean_absolute_difference_in_changes_between_members_as_percent_of_their_mean_size": 18.4}, "CCSD(T) against ωB97M-V": {"on_each_member's_sign": {"agree": 4, "disagree": 0}, "on_each_pair's_order": {"agree": 3, "disagree": 0, "too_close_to_tell": 3}, "mean_difference": -0.035, "mean_absolute_difference_as_percent_of_the_mean_size": 0.9, "mean_absolute_difference_in_changes_between_members_as_percent_of_their_mean_size": 20.4}}}, {"quantity": "the threshold at 0 K of dissociative ionisation, in eV", "methods_and_checks": ["A threshold is the least energy that an electron has to bring for the parts at rest, with no barrier or resonance calculated, and a negative one means that the step gives out energy. Single points in PySCF, in a triple-zeta basis with diffuse functions (quadruple zeta for CCSD(T)), on ωB97X-D3(BJ) structures, with a shared spin–orbit shift and, unless the value is vertical, zero-point energy. A member may never have been made. Each ion has the lowest form that any start reached. Other isomers weren't searched for, and may lie lower. The check that follows covers only the members that are marked as within it. On 16 measured thresholds of dissociative ionisation (of halomethanes, three hydrides and three carbonyls), ωB97M-V is off by a mean of 0.25 eV (2.1%), which passes the limit of 3% that was set beforehand, as do its trends."], "members": [{"member": "e⁻ + C2H5F → CH2F⁺ + CH3 + 2 e⁻", "note": "It's within the check.", "ωB97M-V": 12.89, "PBE0-D3(BJ)": 12.98, "r²SCAN-D4": 12.83, "B2GP-PLYP-D3(BJ)": 12.84, "CCSD(T)": 12.9}, {"member": "e⁻ + C2H5Cl → CH2Cl⁺ + CH3 + 2 e⁻", "note": "It's within the check.", "ωB97M-V": 12.45, "PBE0-D3(BJ)": 12.53, "r²SCAN-D4": 12.34, "B2GP-PLYP-D3(BJ)": 12.4, "CCSD(T)": 12.46}, {"member": "e⁻ + C2H5Br → CH2Br⁺ + CH3 + 2 e⁻", "note": "It's within the check.", "ωB97M-V": 12.4, "PBE0-D3(BJ)": 12.44, "r²SCAN-D4": 12.25, "B2GP-PLYP-D3(BJ)": 12.31, "CCSD(T)": 12.36}, {"member": "e⁻ + C2H5I → CH2I⁺ + CH3 + 2 e⁻", "note": "It's within the check.", "ωB97M-V": 12.18, "PBE0-D3(BJ)": 12.19, "r²SCAN-D4": 11.97, "B2GP-PLYP-D3(BJ)": 12.03, "CCSD(T)": 12.03}], "agreement": {"margin": 0.05, "all methods": {"on_each_member's_sign": {"agree": 4, "disagree": 0}, "on_each_pair's_order": {"agree": 5, "disagree": 0, "too_close_to_tell": 1}}, "PBE0-D3(BJ) against ωB97M-V": {"on_each_member's_sign": {"agree": 4, "disagree": 0}, "on_each_pair's_order": {"agree": 5, "disagree": 0, "too_close_to_tell": 1}, "mean_difference": 0.055, "mean_absolute_difference_as_percent_of_the_mean_size": 0.4, "mean_absolute_difference_in_changes_between_members_as_percent_of_their_mean_size": 12.8}, "r²SCAN-D4 against ωB97M-V": {"on_each_member's_sign": {"agree": 4, "disagree": 0}, "on_each_pair's_order": {"agree": 5, "disagree": 0, "too_close_to_tell": 1}, "mean_difference": -0.132, "mean_absolute_difference_as_percent_of_the_mean_size": 1.1, "mean_absolute_difference_in_changes_between_members_as_percent_of_their_mean_size": 22.5}, "B2GP-PLYP-D3(BJ) against ωB97M-V": {"on_each_member's_sign": {"agree": 4, "disagree": 0}, "on_each_pair's_order": {"agree": 5, "disagree": 0, "too_close_to_tell": 1}, "mean_difference": -0.085, "mean_absolute_difference_as_percent_of_the_mean_size": 0.7, "mean_absolute_difference_in_changes_between_members_as_percent_of_their_mean_size": 15.6}, "CCSD(T) against ωB97M-V": {"on_each_member's_sign": {"agree": 4, "disagree": 0}, "on_each_pair's_order": {"agree": 5, "disagree": 0, "too_close_to_tell": 1}, "mean_difference": -0.0425, "mean_absolute_difference_as_percent_of_the_mean_size": 0.4, "mean_absolute_difference_in_changes_between_members_as_percent_of_their_mean_size": 24.3}}}, {"quantity": "the threshold at 0 K of dissociative attachment, with the electron on what remains, in eV", "methods_and_checks": ["A threshold is the least energy that an electron has to bring for the parts at rest, with no barrier or resonance calculated, and a negative one means that the step gives out energy. Single points in PySCF, in a triple-zeta basis with diffuse functions (quadruple zeta for CCSD(T)), on ωB97X-D3(BJ) structures, with a shared spin–orbit shift and, unless the value is vertical, zero-point energy. A member may never have been made. Each ion has the lowest form that any start reached. Other isomers weren't searched for, and may lie lower. Thresholds of attachment aren't checked against measurements."], "members": [{"member": "e⁻ + C2H5F → CH2F⁻ + CH3", "ωB97M-V": 3.72, "PBE0-D3(BJ)": 3.81, "r²SCAN-D4": 3.58, "B2GP-PLYP-D3(BJ)": 3.73, "CCSD(T)": 3.72}, {"member": "e⁻ + C2H5Cl → CH2Cl⁻ + CH3", "ωB97M-V": 3.12, "PBE0-D3(BJ)": 3.19, "r²SCAN-D4": 2.95, "B2GP-PLYP-D3(BJ)": 3.13, "CCSD(T)": 3.1}, {"member": "e⁻ + C2H5Br → CH2Br⁻ + CH3", "ωB97M-V": 2.94, "PBE0-D3(BJ)": 3.0, "r²SCAN-D4": 2.75, "B2GP-PLYP-D3(BJ)": 2.94, "CCSD(T)": 2.9}, {"member": "e⁻ + C2H5I → CH2I⁻ + CH3", "ωB97M-V": 2.7, "PBE0-D3(BJ)": 2.75, "r²SCAN-D4": 2.5, "B2GP-PLYP-D3(BJ)": 2.71, "CCSD(T)": 2.65}], "agreement": {"margin": 0.05, "all methods": {"on_each_member's_sign": {"agree": 4, "disagree": 0}, "on_each_pair's_order": {"agree": 6, "disagree": 0}}, "PBE0-D3(BJ) against ωB97M-V": {"on_each_member's_sign": {"agree": 4, "disagree": 0}, "on_each_pair's_order": {"agree": 6, "disagree": 0}, "mean_difference": 0.0675, "mean_absolute_difference_as_percent_of_the_mean_size": 2.2, "mean_absolute_difference_in_changes_between_members_as_percent_of_their_mean_size": 4.0}, "r²SCAN-D4 against ωB97M-V": {"on_each_member's_sign": {"agree": 4, "disagree": 0}, "on_each_pair's_order": {"agree": 6, "disagree": 0}, "mean_difference": -0.175, "mean_absolute_difference_as_percent_of_the_mean_size": 5.6, "mean_absolute_difference_in_changes_between_members_as_percent_of_their_mean_size": 6.2}, "B2GP-PLYP-D3(BJ) against ωB97M-V": {"on_each_member's_sign": {"agree": 4, "disagree": 0}, "on_each_pair's_order": {"agree": 6, "disagree": 0}, "mean_difference": 0.0075, "mean_absolute_difference_as_percent_of_the_mean_size": 0.2, "mean_absolute_difference_in_changes_between_members_as_percent_of_their_mean_size": 0.9}, "CCSD(T) against ωB97M-V": {"on_each_member's_sign": {"agree": 4, "disagree": 0}, "on_each_pair's_order": {"agree": 6, "disagree": 0}, "mean_difference": -0.0275, "mean_absolute_difference_as_percent_of_the_mean_size": 0.9, "mean_absolute_difference_in_changes_between_members_as_percent_of_their_mean_size": 5.2}}}]}